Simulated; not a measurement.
{"formula": "ZnRuCl6", "space_group": "C2/m", "property": "effective masses", "method": {"name": "r²SCAN+rVV10 without spin–orbit coupling or phonons, as the bare bands' conductivity masses, averaged over each edge's carriers at 300 K", "program": "The DFT code and BoltzTraP2 26.3.1"}, "notes": ["A carrier's mass is the harmonic mean over directions.", "The distance to the next band is the least at one k-point, among the states within 0.1 eV of the edge.", "The masses are averaged over magnetic domains.", "The moments are held in their order, which a real crystal may have lost at 300 K. Another order, even of nearly the same energy, can halve or double a heavy mass.", "Values are capped at 50 mₑ. A heavier mass is only rough, and the interpolation's noise can make it far too light.", "The remaining notes are on the crystal's structure and ground state.", "Without a U, the gap in r²SCAN+rVV10 of a compound with moments on an open d shell can be several times too narrow.", "r²SCAN+rVV10 can choose the wrong magnetic order, or give one to a crystal that really has none."], "caution": "Some of these results are doubtful; see the notes after them.", "structure": {"cell": {"a": 6.082, "b": 10.469, "c": 6.07, "beta": 110.64}, "sites": [["Zn", "2a", 0, 0, 0], ["Ru", "2d", 0, 0.5, 0.5], ["Cl", "4i", 0.2718, 0, 0.727], ["Cl", "8j", 0.2514, 0.1533, 0.25]], "relaxed_in": "r²SCAN+rVV10", "starting_structure": "a calculated one from the Alexandria database"}, "values": {"electron_mass_mₑ": 5.2, "electron_masses_by_direction_mₑ": {"along [101]": 2.6, "along [10−1]": 6.5, "along b": 28}, "electron_mass_within_layers_mₑ": 3.7, "electron_density_of_states_mass_mₑ": 6.9, "effective_density_of_conduction_states_at_300_K_per_cm3": 4.6e+20, "distance_to_the_next_conduction_band_of_its_spin_eV": 0.03, "hole_mass_mₑ": 2.5, "hole_masses_by_direction_mₑ": {"along [101]": 0.87, "along b": "over 50", "along [10−1]": "over 50"}, "hole_mass_within_layers_mₑ": 1.7, "hole_density_of_states_mass_mₑ": 7.9, "effective_density_of_valence_states_at_300_K_per_cm3": 5.6e+20, "distance_to_the_next_valence_band_of_its_spin_eV": 0.44}, "ground_state": {"method": "r²SCAN+rVV10", "program": "dft", "energy_above_hull_meV_per_atom": 36, "magnetic_order": "antiferromagnetic"}, "notes_on_the_results": {"notes": ["Holes: 0.87 mₑ along [101], 56 along b and 76 along [10−1], with a harmonic mean of 2.55. Within the layers the mass runs from 0.87 mₑ along [101] to 76 along [10−1], with a harmonic mean of 1.72, or 1.71 with the heavier counted as 50. Their density-of-states mass, with all bands and valleys, is 7.89 mₑ. At the edge's own wavevector, the next band of its spin lies 0.55 eV lower. Among the states within 0.1 eV of the edge, that vertical distance falls to about 0.44 eV.", "The gap of these bands, 0.77 eV, is well under HSE06's, 2.12, so their edges may be other states than the real ones, or have other shapes.", "The magnetic cell is twice as large as the crystal's primitive cell. That folds the bands, so the next band can be the same one, brought from another wavevector.", "The remaining notes are on the crystal's structure and ground state.", "The ground state leaves out spin–orbit coupling, which is strong on Ru, and can change or remove the moments, and with them the order and any gap."], "on_the_method": {"known_error": "We have no test on magnets or on bands as narrow as its electrons', whose masses depend strongly on the functional, and whose real carriers often hop as small polarons."}}, "run_times": {"this_property": ["r²SCAN+rVV10 single point with band energies, 6 runs (16 atoms, 108 k-points, spin-polarised): from 27 s (bands at 1 k-point) to 72 s (bands at 287 k-points) on 16 vCPUs (Intel Xeon), summing to 4.6 min.", "BoltzTraP2, band interpolation and Boltzmann transport (16 atoms, 8 bands, 601 irreducible k-points): 9 s on 4 vCPUs (AMD EPYC).", "Together these used 75 vCPU-minutes."]}}